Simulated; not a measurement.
{"material": "amorphous Ge₁₉As₁₇S₃₃Se₃₁", "family": "infrared chalcogenide glasses", "design": {"base": "S", "second": "Ge", "second_percent": 19, "third": "Se", "third_percent": 31, "fourth": "As", "fourth_percent": 17}, "nominal_atomic_percent": {"As": 17.0, "Ge": 19.0, "S": 33.0, "Se": 31.0}, "method": "One cell of this glass, which learned potentials quenched from the melt and DFT then relaxed. One cell's values scatter about the glass's. The melts were cooled under a load, which was chosen to bring six trial glasses near their measured densities. So fast a quench leaves more disorder than a real glass has, and the composition may really crystallise or unmix. VASP then calculated the cells in r²SCAN+rVV10 at one k-point, without spin. A cell counts as relaxed if no force is over 0.15 eV/Å. A learned potential proposes how the ions follow a strain or a field, and directions in which it slides are pinned. That can leave one cell's modulus a fifth too high. The moduli are Voigt's averages, an upper bound. Neighbours are counted within 0.4 Å of the sum of their covalent radii but not across four-membered rings, and their means are over the atoms. The mean bond length averages each kind of bond's median. The formation energy is from the elements' crystals and molecules, whose runs had their own cutoff and k-meshes, with no correction. The electrons' responses are plain r²SCAN's. The spectrum is of independent electrons on a finer mesh, with the empty bands raised by HSE06's shift. Tauc's line is fitted where α is 100,000 to 400,000 per cm. The index is at 1550 nm, from that spectrum alone. The index leaves out the defects' absorption, below the Tauc gap or under 0.25 eV in r²SCAN. A nearly gapless cell's index can be a fifth from the others'.", "check_against_measurements": {"summary": "Against measurements on chalcogenide films and glasses, this method's mean error, and its root-mean-square error in a change, were: density 3% low and 4% (32 cases, and 1 with no value); Young's modulus 14% low and 20% (32 cases); index 7% high and 11% (18 cases); dielectric constant κ 4% high and 24% (8 cases, and 2 with no value); Tauc gap 22% low and 29% (27 cases). Over amorphous materials of all sorts, they were 1% high and 2% for 50 bond lengths, and 1% high and 13% for 53 coordination numbers. Between like materials the Tauc gap did no better than predicting no change. There were too few cases to judge dielectric constant κ. No formation energy or thermal conductivity was compared.", "properties": {"density": {"bar": "met", "least_change_taken_as_resolved": "10%"}, "Young's modulus": {"bar": "missed, with an error in a change of 20%, against a bar of 13% and 44% for predicting no change", "least_change_taken_as_resolved": "22%"}, "refractive index": {"bar": "missed, with an error in a change of 11%, against a bar of 3.5% and 22% for predicting no change", "least_change_taken_as_resolved": "13%"}, "mean bond length": {"bar": "missed, with an error in a change of 2.7% among films, against a bar of 2% and 22% for predicting no change", "least_change_taken_as_resolved": "4%"}, "mean coordination number": {"bar": "missed, with an error in a change of 13% (15% among films), against a bar of 10% and 69% for predicting no change", "least_change_taken_as_resolved": "17%"}}, "failed": {"Tauc gap, between like materials": "an error in a change of 29%, against a bar of 9% and 24% for predicting no change"}}, "atoms_in_the_cell": {"As": 16, "Ge": 18, "S": 32, "Se": 30}, "density_g_per_cm3": 3.63, "youngs_modulus_gpa": 18.103, "mean_coordination": 2.562, "mean_bond_length_angstrom": 2.328, "formation_energy_ev_per_atom": -0.176, "static_dielectric_constant": 8.843, "refractive_index": 2.43, "tauc_gap_ev": 2.049, "bulk_modulus_gpa": 13.147, "shear_modulus_gpa": 7.124, "electronic_dielectric_constant": 5.72, "hse06_gap_between_levels_at_gamma_ev": 1.716, "failures": [], "structure_from_the_learned_potential": {"cubic_cell_side_angstrom": 13.877, "positions_angstrom": {"As": [[9.463, 3.902, 6.272], [4.585, 10.269, 7.358], [11.286, 6.973, 6.349], [8.759, 7.35, 6.362], [7.452, 13.495, 5.94], [9.017, 6.069, 3.309], [2.615, 4.68, 3.366], [4.142, 3.312, 0.863], [11.534, 10.088, 4.696], [13.787, 12.471, 5.898], [0.029, 2.692, 8.811], [1.066, 6.55, 1.15], [3.163, 7.403, 5.424], [11.996, 1.666, 6.044], [9.861, 0.073, 10.993], [3.042, 0.263, 1.025]], "Ge": [[3.053, 11.264, 12.934], [8.919, 6.902, 0.015], [8.25, 0.265, 2.401], [3.498, 10.244, 2.716], [6.305, 0.523, 8.846], [6.188, 11.42, 3.132], [2.085, 11.015, 9.501], [2.344, 3.465, 6.171], [11.964, 13.473, 13.055], [11.814, 6.91, 0.689], [10.286, 8.592, 9.386], [5.398, 11.325, 10.376], [11.57, 1.273, 2.328], [8.251, 5.843, 10.552], [12.553, 11.104, 10.51], [2.933, 5.772, 12.507], [7.007, 3.193, 9.904], [2.232, 4.745, 9.3]], "S": [[3.697, 4.47, 7.632], [6.598, 5.274, 9.163], [9.743, 13.246, 13.115], [2.117, 2.31, 0.682], [2.891, 6.545, 10.381], [7.177, 12.581, 9.821], [2.128, 10.723, 1.008], [12.65, 5.458, 2.04], [4.278, 6.119, 3.951], [8.342, 2.023, 1.02], [10.306, 13.385, 2.839], [2.359, 9.786, 7.668], [11.987, 0.808, 11.171], [8.051, 1.873, 8.428], [4.159, 12.169, 3.695], [1.243, 1.766, 7.086], [0.183, 4.921, 8.393], [1.113, 4.971, 5.062], [5.537, 9.481, 2.213], [13.062, 0.68, 0.734], [10.613, 5.783, 13.004], [5.477, 9.404, 9.285], [10.112, 6.359, 9.433], [11.932, 7.891, 4.416], [9.863, 1.868, 5.365], [5.254, 1.871, 10.281], [7.278, 12.377, 1.426], [13.187, 10.368, 6.236], [8.405, 8.065, 4.281], [11.707, 13.317, 6.334], [10.12, 8.387, 1.138], [3.687, 12.563, 9.642]], "Se": [[7.716, 4.628, 4.756], [12.915, 10.509, 2.729], [11.471, 4.798, 5.334], [2.429, 13.525, 12.643], [7.373, 5.932, 1.496], [4.637, 4.128, 12.515], [12.864, 11.313, 12.842], [7.538, 11.245, 5.063], [1.764, 2.764, 10.509], [5.419, 10.977, 12.711], [7.606, 7.69, 11.987], [3.322, 7.461, 0.142], [8.518, 3.76, 11.651], [9.089, 9.794, 11.085], [10.183, 3.108, 1.681], [10.337, 11.759, 9.802], [13.191, 1.912, 3.924], [9.498, 9.496, 7.321], [5.258, 1.21, 0.654], [12.613, 8.823, 9.875], [0.878, 4.897, 13.276], [1.96, 8.962, 3.95], [5.256, 8.433, 5.985], [13.819, 12.549, 3.474], [2.053, 9.68, 11.435], [3.561, 2.641, 4.346], [6.788, 0.98, 4.11], [13.615, 8.245, 0.053], [5.229, 13.845, 6.836], [0.208, 12.455, 9.304]]}}, "structure_relaxed_by_dft": {"cubic_cell_side_angstrom": 13.923, "positions_angstrom": {"As": [[9.495, 3.937, 6.283], [4.558, 10.294, 7.409], [11.327, 6.983, 6.358], [8.783, 7.35, 6.411], [7.502, 13.52, 5.98], [9.047, 6.118, 3.325], [2.62, 4.681, 3.352], [4.087, 3.335, 0.82], [11.587, 10.13, 4.671], [13.865, 12.497, 5.897], [0.07, 2.666, 8.825], [1.128, 6.646, 1.157], [3.197, 7.436, 5.426], [12.064, 1.686, 6.067], [9.867, 0.04, 11.013], [2.976, 0.235, 1.012]], "Ge": [[3.036, 11.288, 12.969], [8.957, 6.914, 0.015], [8.28, 0.288, 2.441], [3.52, 10.282, 2.731], [6.31, 0.543, 8.895], [6.204, 11.479, 3.155], [2.068, 11.052, 9.538], [2.391, 3.438, 6.179], [11.986, 13.497, 13.09], [11.87, 6.928, 0.694], [10.342, 8.609, 9.413], [5.407, 11.38, 10.414], [11.588, 1.293, 2.342], [8.249, 5.908, 10.604], [12.608, 11.1, 10.561], [2.965, 5.825, 12.511], [7.016, 3.231, 9.943], [2.277, 4.734, 9.313]], "S": [[3.749, 4.446, 7.644], [6.598, 5.319, 9.212], [9.744, 13.268, 13.125], [2.072, 2.298, 0.644], [2.941, 6.553, 10.366], [7.195, 12.656, 9.895], [2.133, 10.756, 1.02], [12.718, 5.497, 2.06], [4.289, 6.154, 3.932], [8.381, 2.031, 1.036], [10.337, 13.448, 2.884], [2.336, 9.779, 7.721], [11.986, 0.767, 11.174], [8.056, 1.901, 8.455], [4.17, 12.203, 3.737], [1.279, 1.731, 7.08], [0.219, 4.884, 8.39], [1.144, 4.946, 5.085], [5.571, 9.53, 2.231], [13.064, 0.69, 0.716], [10.655, 5.795, 13.05], [5.513, 9.448, 9.322], [10.116, 6.385, 9.457], [11.971, 7.91, 4.423], [9.904, 1.856, 5.445], [5.262, 1.899, 10.334], [7.28, 12.456, 1.452], [13.223, 10.414, 6.258], [8.473, 8.118, 4.311], [11.806, 13.38, 6.388], [10.152, 8.374, 1.189], [3.688, 12.595, 9.647]], "Se": [[7.726, 4.709, 4.805], [13.038, 10.475, 2.762], [11.478, 4.816, 5.28], [2.431, 13.552, 12.667], [7.403, 5.944, 1.512], [4.634, 4.145, 12.52], [12.871, 11.318, 12.906], [7.581, 11.288, 5.075], [1.78, 2.771, 10.548], [5.406, 11.024, 12.753], [7.617, 7.741, 12.05], [3.342, 7.55, 0.071], [8.534, 3.819, 11.69], [9.168, 9.863, 11.085], [10.187, 3.131, 1.764], [10.407, 11.734, 9.796], [13.228, 1.953, 3.91], [9.594, 9.51, 7.334], [5.203, 1.215, 0.761], [12.68, 8.821, 9.918], [0.948, 4.936, 13.375], [1.986, 8.992, 3.959], [5.28, 8.477, 6.0], [13.701, 12.633, 3.45], [2.056, 9.696, 11.46], [3.593, 2.638, 4.327], [6.822, 0.975, 4.168], [13.664, 8.27, 0.01], [5.259, 13.89, 6.878], [0.193, 12.503, 9.375]]}}, "run_times": ["melt and quench on a learned NEP in LAMMPS, and an anneal on PET-MAD-S 1.6, 6 runs (96 to 104 atoms): 1,356 to 1,738 s each on 4 vCPUs (AMD EPYC).", "r²SCAN+rVV10 relaxation in VASP, 6 runs (96 to 104 atoms): 389 to 1,231 s each on 16 vCPUs (AMD EPYC, Intel Xeon).", "r²SCAN response to a field in VASP, 4 runs (96 to 104 atoms): 841 to 5,105 s each on 16 vCPUs (AMD EPYC, Intel Xeon).", "r²SCAN+rVV10 force constants in VASP, 4 runs (96 to 104 atoms): 438 to 1,805 s each on 16 vCPUs (AMD EPYC, Intel Xeon).", "r²SCAN+rVV10 elastic constants in VASP, 6 runs (96 to 104 atoms): 762 to 1,788 s each on 16 vCPUs (AMD EPYC, Intel Xeon).", "HSE06 levels in VASP, 4 runs (96 to 104 atoms): 147 to 250 s each on 16 vCPUs (AMD EPYC).", "r²SCAN optical spectrum in VASP, 4 runs (96 to 104 atoms): 627 to 1,286 s each on 16 vCPUs (AMD EPYC)."]}